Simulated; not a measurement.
{"fragment": "CCHCHC", "formula": "C4H2", "face": "θ-CuAl₂(001)", "about": "Part of a network of reactions for the thermal atomic layer deposition of CuAl2 on itself. The slab was cut from the crystal at rev-vdW-DF2's lattice (a = 6.044, c = 4.870 Å), and is 7.1 Å thick, with its lowest 55% of atoms held and Al outermost. In rev-vdW-DF2 it had the lowest surface energy of 29 endings of 9 low-index faces that aren't polar, each in its smallest cell, at chemical potentials midway between those of the film's equilibria with its two neighbouring solids. In rev-vdW-DF2's tests of this slab with Cl, CO and an adatom, a finer k-mesh than the energies' moved an energy of adsorption by up to 0.07 eV (5.8%), a wider cell (where the site was the same) by 0.02 eV (1.8%), and more held layers by 0.10 eV (8.0%), where the percentages are of those energies' mean size. The film is taken to be this form of the crystal, though it may grow in another, or be amorphous.", "method": "Plane-wave PAW DFT. rev-vdW-DF2 made the structures and vibrations, from starts that learned potentials proposed, and r²SCAN+rVV10, optB88-vdW and RPBE are single points on those structures. optB88-vdW is close kin to rev-vdW-DF2, so their agreement shows little, and RPBE has no dispersion, so it binds large fragments too weakly. A star marks what is adsorbed. Each fragment is alone in its cell on a clean face, where a film that grows is crowded and rough. Energies are electronic, with no zero-point energy unless they say so. The slab is Al64Cu24, with its lowest 48 atoms held, in a cell of 1.46 nm² by 22.5 Å, with a dipole correction. Its k-mesh is 3×3 for structures and 3×3 for energies, which are extrapolated from a Gaussian smearing of 0.2 eV. Each energy had a search for lower electronic states. rev-vdW-DF2's also tested for a magnet, and the other methods have spin only where it found one. Free molecules and solids were relaxed in rev-vdW-DF2 too, in cells and meshes of their own, and each method has one cutoff for them and the slab. Atoms count as bonded within 1.22 times the sum of their covalent radii plus 0.1 Å, and hollows of different stacking aren't told apart. Wavenumbers are with the slab held still, so by the reduced mass the stretch of a bond to one of its atoms is too low, by up to about half where that atom is much the lighter.", "search": "The learned potential PET-MAD relaxed 112 starts, which were made by docking it at random sites. It then tried 64 changes to the lowest. Another learned potential relaxed 144 more starts. DFT relaxed 5 of the proposed structures.", "known_errors": ["Against 9 binding energies of H, O and small molecules on Ru, Rh and Ir, derived from measurements, the mean absolute error was 0.33 eV (29% of the mean size) in rev-vdW-DF2, 0.49 (43%) in r²SCAN+rVV10, 0.33 (29%) in optB88-vdW and 0.29 (25%) in RPBE. In rev-vdW-DF2, all of them were too strong. RPBE's error is mostly that of NH₃ and two alkanes, which it binds too weakly or not at all. In rev-vdW-DF2, 7 differences between them of over 0.2 eV (0.61 on average) were 25% off, and 100% had the right sign. So rev-vdW-DF2 missed our pass mark (0.2 eV and 25%, with differences under 50% off and 85% right in sign). Trends between faces are barely tested. No measured case had a halogen, a precursor or a large ligand, or was on Mo or a compound.", "A random 75 early fragments were searched again, about three times as hard and from another seed. In rev-vdW-DF2 that found a state over 0.1 eV lower (3% of a mean formation energy) in 6 of them, by at most 0.8 eV. The larger ones among them had had about 50 to 65 starts on PET-MAD, where later ones have 112."], "first_starts_that_became_something_else_on_PET-MAD": {"cyclo[CCCHCH]*": 3, "cyclo[CCH(C)CH]*": 3, "[C]1[C]2[CH][CH]12*": 1, "CHCCHC*": 1}, "formation_energy_eV": {"reaction": "4 CH4(g) → CCHCHC* + 7 H2(g)", "rev-vdW-DF2": 5.39, "r²SCAN+rVV10": 6.07, "optB88-vdW": 5.18, "RPBE": 6.36, "range": "1.18 eV, 21% of their mean size (0.89 eV without RPBE)", "signs": "agree"}, "in_rev-vdW-DF2": {"bonded": "C to 3 Al (×2)", "bonds_to_the_slab_Å": {"C1–Al(s)": [2.0, 2.02, 2.04], "C6–Al(s)": [2.0, 2.0, 2.05]}, "own_bonds_Å": {"C1–C2": 1.46, "C2–H3": 1.1, "C2–C4": 1.4, "C4–H5": 1.1, "C4–C6": 1.47}, "bader_charge_e": -3.79, "bader_charges_e": {"C1": -1.86, "C2": -0.04, "H3": 0.02, "C4": -0.04, "H5": 0.02, "C6": -1.89}, "work_function_eV": {"clean": 4.06, "with_it": 4.09}, "largest_move_of_a_slab_atom_Å": 0.62, "wavenumbers_cm-1": "121 267 306 336 400 439 520 547 714 748 892 972 1085 1159 1324 1327 2981 3003", "poses_and_their_eV_above_it_on_the_structures_mesh": [["C to 3 Al (×2)", 0.0], ["C to 3 Al; C to 1 Al (×2); C to 2 Al and 1 Cu", 0.11], ["C to 3 Al; C to 2 Al and 1 Cu", 0.2], ["C to 3 Al; C to 1 Al; C to 2 Al and 1 Cu", 0.27], ["C to 3 Al; C to 1 Al; C to 4 Al and 1 Cu", 0.35]], "structure_Å": "C1 0.00 0.00 1.19; C2 -0.39 -0.67 2.43; H3 -0.12 -0.23 3.40; C4 -1.12 -1.86 2.46; H5 -1.32 -2.28 3.46; C6 -1.55 -2.61 1.28; Al(s) 1.65 -0.39 0.08; Al(s) -1.10 -1.19 -0.05; Al(s) -0.44 1.73 0.29; Al(s) -3.13 -3.28 0.24; Al(s) -0.42 -4.07 0.38"}, "run_times": ["a search for a fragment's poses with the learned potential PET-MAD (94 atoms): 641 s on 16 vCPUs (AMD EPYC).", "relaxations with a learned potential, and not DFT (94 atoms): 22 s on one shared H100.", "rev-vdW-DF2 relaxation of a slab, 6 runs (88 to 94 atoms): 45 to 812 s each on 16 vCPUs (AMD EPYC, Intel Xeon).", "rev-vdW-DF2 single point on a slab, with a search for lower electronic states, 3 runs (88 to 94 atoms): 23 to 221 s each on 16 vCPUs (AMD EPYC).", "r²SCAN+rVV10 single point on a slab, with a search for lower electronic states, 2 runs (88 to 94 atoms): 96 to 359 s each on 16 vCPUs (AMD EPYC, Intel Xeon).", "optB88-vdW single point on a slab, with a search for lower electronic states, 2 runs (88 to 94 atoms): 29 to 46 s each on 16 vCPUs (AMD EPYC).", "RPBE single point on a slab, with a search for lower electronic states, 2 runs (88 to 94 atoms): 28 to 30 s each on 16 vCPUs (AMD EPYC).", "rev-vdW-DF2 force constants of an adsorbate by finite differences in the DFT code (94 atoms): 1,416 s on 16 vCPUs (Intel Xeon)."]}